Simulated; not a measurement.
{"formula": "CaFeRuAs2", "space_group": "I-4m2", "property": "magnetic ground state among collinear orders", "method": {"name": "r²SCAN", "program": "dft", "known_error": "On metals of V to Ni other than oxides and halides in our tests, it told rightly whether a magnet has a net moment or is an antiferromagnet in 82 of 96, made strong magnets' net moments 14% too large on average, and gave moments to 13 of 22 that have no magnetic order. Its competing phases and elements may have used any of our builds. Put on one zero, their energies agreed within 0.13 meV per atom in nine of ten, but about one magnetic run in fifty ended in another state."}, "notes": ["The moments are spins alone, and a site's is that within a sphere whose radius is about 0.4 of its atom's shortest bond.", "r²SCAN puts the magnetic metals Cr, Fe and Co too low in energy beside many of their compounds, so one that has been made can seem unstable, most of all where that element is among its competing phases.", "Plain r²SCAN's moments in the antiferromagnetic metals that we tested were about right where the measured ones are large, but 1 to 2 μB too high where those are about 2 μB or less. Plain r²SCAN also gives moments, small or large, to many metals that have no magnetic order."], "caution": "Some of these results are doubtful; see the notes after them.", "values": {"magnetic_order": "antiferromagnetic", "kind_of_order_is_decided_in_this_method": true, "net_moment_μB_per_formula_unit": 0.0, "site_moments_μB": {"Fe": [2.76, -2.76], "Ru": [0.12, -0.12]}, "list_of_orders": [{"order": "the ground state's order (spins opposed in all of the Fe–Fe pairs at 3.95 Å and half at 6.54 Å)", "energy_meV_per_magnetic_atom": -274}, {"order": "spins opposed in half of the Fe–Fe pairs at 3.95 Å and half at 6.54 Å", "energy_meV_per_magnetic_atom": -170}, {"order": "parallel spins", "energy_meV_per_magnetic_atom": 0}, {"order": "spins opposed in none of the Fe–Fe pairs at 3.95 Å and all at 6.54 Å (2.2 μB on Fe)", "energy_meV_per_magnetic_atom": 11.8}]}, "structure": {"cell": {"a": 3.952, "c": 11.835}, "sites": [["Ca", "2a", 0, 0, 0], ["Fe", "2c", 0, 0.5, 0.25], ["Ru", "2d", 0, 0.5, 0.75], ["As", "4e", 0, 0, 0.3685]], "relaxed_in": "r²SCAN", "starting_structure": "a calculated one from the Open Quantum Materials Database"}, "ground_state": {"method": "r²SCAN", "program": "dft", "energy_above_hull_meV_per_atom": 87}, "notes_on_the_results": {"notes": ["By their coarse meshes of k-points, the list's energies can be several meV off.", "Spins are opposed in all of the Fe–Fe pairs at 3.95 Å and in none at 5.59 Å. The spins form alternating (110) layers, 2.8 Å apart.", "This is the lowest state found from 13 collinear starts. The list's distances and energies, per Fe, are from rougher runs with fewer k-points, on one structure close to the final one. With the two compared states relaxed and with the full k-points, this state lies 255 meV per Fe below parallel spins.", "In its magnetic order, a distortion strains the crystal by up to 0.3%, which is averaged out in the structure that is given."]}}